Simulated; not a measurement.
{"material": "amorphous AlGaO₃ on GaAs", "family": "amorphous insulators on silicon, germanium and other cubic channels", "design": {"channel": "GaAs", "host": "Al", "guest": "Ga", "share": 0.5, "nitrogen": 0}, "what": "one cell of amorphous AlGaO₃", "formula": "Al25Ga25O75", "method": "Quenched from the melt with the learned potential PET-MAD, which also gave the vibrations, and relaxed with its cell in r²SCAN (our DFT code). The gap with vibrations is from one snapshot, so its difference from the gap at rest is noisy. A gap is at Γ. It passes over one filled level for every 20 anions, and up to as many empty ones that are spread over fewer than ten atoms. The optical permittivity is from r²SCAN in VASP.", "check_against_measurements": {"summary": "This method failed its check, against internal photoemission from one group on 12 channels and photoemission from seven groups on silicon. Between channels, a change in the insulator's conduction edge over the channel's valence edge was 0.68 eV off (root mean square), where 0.5 was allowed and predicting no change gives 0.70. A change of insulator was 0.69 eV off for electrons, against 0.64, and 0.87 for holes, against 0.92. Without silica, both were about twice as far off as predicting no change. Against internal photoemission, the conduction edges of insulators other than silica lay 0.5 eV too low on silicon, on average, and 0.5 eV too high on germanium. Barriers for holes were 0.7 eV too high on average, and Al₂O₃'s and HfO₂'s on silicon 0.9 to 2.3 eV too high. Nine of the alloy channels weren't compared, SiGe among them. The channel's gap, which the barrier for electrons subtracts, is unchecked, as are the density, the permittivity and the bonds.", "properties": {}}, "caveats": ["By our own rule, a cell is partly crystallised if its cations' strongest Bragg peak is over half a perfect crystal's. Glassy ones have 0.15 to 0.4 of it, and some lie between.", "The hybrid's gaps of these glasses can miss those of real films by about 2 eV either way. Silica's is 9.9 eV against a measured 8.9 (Afanas'ev and Stesmans, 2000)."], "quench_ps": 15.0, "partly_crystallised": false, "density_g_cm3": 4.082, "optical_permittivity_zz": 3.074, "gap_ev": {"r2scan": 3.266, "hse06": 4.392, "dielectric_dependent_pbe0": 5.903, "dielectric_dependent_pbe0_with_vibrations": 5.781}, "cations": {"Al": {"anions_around": 4.48, "median_bond_angstrom": 1.799}, "Ga": {"anions_around": 4.48, "median_bond_angstrom": 1.884}}, "largest_force_left_ev_angstrom": 0.025, "structure_from_learned_potential": {"lattice_angstrom": [[11.404, 0.0, 0.0], [0.0, 11.404, 0.0], [0.0, 0.0, 11.404]], "sites_fractional": [["O", 0.0135, 0.8452, 0.7286], ["O", 0.8997, 0.6965, 0.5834], ["O", 0.669, 0.6753, 0.727], ["O", 0.8781, 0.0134, 0.3154], ["Al", 0.3802, 0.4475, 0.7955], ["O", 0.4002, 0.1857, 0.6338], ["Al", 0.9054, 0.1648, 0.2931], ["O", 0.0952, 0.1053, 0.1916], ["Al", 0.8141, 0.6953, 0.1402], ["O", 0.4189, 0.7424, 0.7063], ["O", 0.1934, 0.1419, 0.5034], ["O", 0.8739, 0.4574, 0.0339], ["Ga", 0.7126, 0.0273, 0.3346], ["O", 0.878, 0.7621, 0.3412], ["Al", 0.6523, 0.3076, 0.2863], ["O", 0.1069, 0.5959, 0.6523], ["Al", 0.6809, 0.7302, 0.8724], ["Al", 0.1575, 0.8666, 0.7988], ["Al", 0.2973, 0.9916, 0.9417], ["Al", 0.2455, 0.2501, 0.6044], ["Ga", 0.0187, 0.1808, 0.5531], ["Ga", 0.522, 0.6363, 0.6493], ["Ga", 0.743, 0.0237, 0.8159], ["Ga", 0.2537, 0.363, 0.1866], ["O", 0.2796, 0.967, 0.0985], ["Al", 0.4407, 0.4866, 0.0235], ["Ga", 0.9148, 0.9436, 0.6563], ["O", 0.058, 0.8503, 0.1971], ["Al", 0.7962, 0.6199, 0.6626], ["O", 0.085, 0.3657, 0.1693], ["O", 0.5196, 0.2389, 0.3504], ["Al", 0.4308, 0.8685, 0.3906], ["O", 0.9836, 0.3991, 0.7456], ["O", 0.5926, 0.5157, 0.0167], ["Ga", 0.1935, 0.62, 0.9461], ["O", 0.656, 0.0687, 0.4866], ["Ga", 0.8337, 0.3559, 0.7017], ["Al", 0.6505, 0.9216, 0.5391], ["O", 0.5036, 0.8866, 0.5294], ["O", 0.7311, 0.0748, 0.9715], ["O", 0.2904, 0.8451, 0.8792], ["O", 0.9042, 0.0562, 0.7811], ["Ga", 0.9179, 0.483, 0.8782], ["Ga", 0.7003, 0.9235, 0.0522], ["O", 0.4694, 0.4925, 0.6837], ["O", 0.3002, 0.6112, 0.4833], ["O", 0.8273, 0.8526, 0.129], ["O", 0.0877, 0.809, 0.4886], ["O", 0.1405, 0.0057, 0.88], ["O", 0.7737, 0.39, 0.8488], ["O", 0.8537, 0.2282, 0.6061], ["Al", 0.1558, 0.147, 0.3467], ["Ga", 0.4742, 0.2697, 0.5084], ["O", 0.6692, 0.4389, 0.3542], ["O", 0.2354, 0.3816, 0.754], ["O", 0.8881, 0.6183, 0.7927], ["O", 0.4619, 0.9482, 0.738], ["O", 0.1638, 0.606, 0.1044], ["O", 0.0001, 0.0192, 0.546], ["Ga", 0.1583, 0.9552, 0.5153], ["O", 0.683, 0.6539, 0.2152], ["Ga", 0.7159, 0.4202, 0.0085], ["Al", 0.4436, 0.8312, 0.8523], ["Ga", 0.6361, 0.7094, 0.3575], ["O", 0.6795, 0.8665, 0.3954], ["Ga", 0.152, 0.3362, 0.8923], ["O", 0.3393, 0.3475, 0.5103], ["O", 0.3308, 0.542, 0.9137], ["Al", 0.1078, 0.4502, 0.6685], ["O", 0.2742, 0.2275, 0.2835], ["O", 0.4578, 0.952, 0.9584], ["O", 0.4393, 0.9873, 0.2896], ["O", 0.8975, 0.2012, 0.1416], ["O", 0.6726, 0.3077, 0.125], ["O", 0.6184, 0.3191, 0.5605], ["O", 0.5752, 0.8384, 0.1204], ["Ga", 0.4164, 0.1512, 0.2626], ["O", 0.0152, 0.2119, 0.3884], ["Al", 0.9728, 0.7134, 0.4481], ["Al", 0.0453, 0.1121, 0.8201], ["Al", 0.0989, 0.6957, 0.2201], ["Ga", 0.2479, 0.4674, 0.4511], ["O", 0.7598, 0.2045, 0.3296], ["O", 0.1121, 0.7172, 0.8535], ["O", 0.6363, 0.1293, 0.7382], ["Al", 0.3762, 0.8704, 0.6263], ["Ga", 0.3922, 0.2415, 0.0003], ["O", 0.2448, 0.7441, 0.2766], ["Al", 0.2077, 0.7229, 0.4342], ["O", 0.7814, 0.4766, 0.6052], ["O", 0.4005, 0.3709, 0.1189], ["Al", 0.9151, 0.8793, 0.2524], ["O", 0.2827, 0.4846, 0.292], ["O", 0.2292, 0.9227, 0.6651], ["O", 0.1825, 0.9934, 0.3504], ["Al", 0.666, 0.4625, 0.5009], ["Ga", 0.0221, 0.4998, 0.1034], ["O", 0.7392, 0.6784, 0.0045], ["Al", 0.5805, 0.6771, 0.0771], ["O", 0.4549, 0.1347, 0.109], ["O", 0.1342, 0.3729, 0.5403], ["Ga", 0.6993, 0.1789, 0.5925], ["O", 0.7165, 0.8792, 0.8863], ["O", 0.226, 0.2733, 0.0229], ["Ga", 0.745, 0.1655, 0.0988], ["O", 0.9555, 0.6357, 0.1604], ["Ga", 0.4562, 0.9568, 0.1194], ["O", 0.0813, 0.4811, 0.9353], ["O", 0.3056, 0.8468, 0.4789], ["O", 0.3542, 0.1331, 0.877], ["Al", 0.0141, 0.6904, 0.725], ["O", 0.436, 0.6166, 0.1209], ["O", 0.6706, 0.0438, 0.1809], ["Ga", 0.4659, 0.1051, 0.76], ["Al", 0.1653, 0.9611, 0.2003], ["O", 0.0792, 0.6304, 0.3676], ["O", 0.6204, 0.6166, 0.5065], ["O", 0.4751, 0.7307, 0.3347], ["Ga", 0.3609, 0.6311, 0.2613], ["O", 0.4504, 0.3589, 0.901], ["O", 0.0305, 0.228, 0.9243], ["O", 0.7551, 0.9276, 0.6518], ["O", 0.5338, 0.7227, 0.9192], ["O", 0.1067, 0.1935, 0.6979], ["Ga", 0.0537, 0.2204, 0.0874]]}, "structure_after_r2scan": {"lattice_angstrom": [[11.213, 0.026, 0.28], [0.026, 11.573, 0.328], [0.28, 0.328, 11.357]], "sites_fractional": [["O", 0.001, 0.8354, 0.7341], ["O", 0.8998, 0.6851, 0.5869], ["O", 0.6694, 0.6858, 0.7404], ["O", 0.88, 0.0134, 0.3162], ["Al", 0.4014, 0.4352, 0.7779], ["O", 0.3919, 0.1663, 0.6272], ["Al", 0.9172, 0.1629, 0.2875], ["O", 0.0864, 0.1112, 0.2], ["Al", 0.8167, 0.6975, 0.1378], ["O", 0.412, 0.74, 0.7155], ["O", 0.1961, 0.1487, 0.498], ["O", 0.8743, 0.4733, 0.0357], ["Ga", 0.7135, 0.045, 0.3451], ["O", 0.8589, 0.7532, 0.3514], ["Al", 0.6591, 0.3186, 0.3029], ["O", 0.1172, 0.6018, 0.6298], ["Al", 0.6776, 0.7429, 0.8809], ["Al", 0.1455, 0.8568, 0.803], ["Al", 0.2774, 0.986, 0.9425], ["Al", 0.2476, 0.2447, 0.5993], ["Ga", 0.0217, 0.1785, 0.5528], ["Ga", 0.5312, 0.6543, 0.6557], ["Ga", 0.7383, 0.0328, 0.8298], ["Ga", 0.2582, 0.3644, 0.1722], ["O", 0.2662, 0.9722, 0.1012], ["Al", 0.4518, 0.5079, 0.0219], ["Ga", 0.9072, 0.9419, 0.6653], ["O", 0.0534, 0.8496, 0.2103], ["Al", 0.7892, 0.6134, 0.6712], ["O", 0.0856, 0.3685, 0.1656], ["O", 0.5254, 0.2305, 0.3466], ["Al", 0.4324, 0.868, 0.3897], ["O", 0.9919, 0.4029, 0.7353], ["O", 0.5947, 0.5026, 0.9623], ["Ga", 0.2046, 0.6075, 0.9292], ["O", 0.6505, 0.0774, 0.4988], ["Ga", 0.8387, 0.3539, 0.7065], ["Al", 0.6441, 0.9283, 0.5458], ["O", 0.4964, 0.8908, 0.5285], ["O", 0.734, 0.0867, 0.9806], ["O", 0.2768, 0.8388, 0.8901], ["O", 0.9002, 0.0554, 0.7822], ["Ga", 0.9292, 0.473, 0.8768], ["Ga", 0.7049, 0.9398, 0.0666], ["O", 0.4983, 0.4976, 0.6612], ["O", 0.3123, 0.5992, 0.4506], ["O", 0.8277, 0.8545, 0.134], ["O", 0.0797, 0.8031, 0.4805], ["O", 0.123, 0.9923, 0.8811], ["O", 0.7966, 0.3651, 0.8654], ["O", 0.8567, 0.2306, 0.6119], ["Al", 0.1597, 0.15, 0.347], ["Ga", 0.4793, 0.2497, 0.5051], ["O", 0.6404, 0.4377, 0.3858], ["O", 0.2444, 0.3882, 0.7409], ["O", 0.8889, 0.6076, 0.7935], ["O", 0.4518, 0.9458, 0.7368], ["O", 0.1676, 0.6076, 0.0901], ["O", 0.0009, 0.0185, 0.5519], ["Ga", 0.1505, 0.9414, 0.5145], ["O", 0.6834, 0.6648, 0.223], ["Ga", 0.7194, 0.4225, 0.0068], ["Al", 0.4341, 0.8352, 0.8586], ["Ga", 0.6568, 0.7235, 0.3689], ["O", 0.6801, 0.8839, 0.4001], ["Ga", 0.1596, 0.3303, 0.8786], ["O", 0.3534, 0.3463, 0.5118], ["O", 0.3512, 0.532, 0.898], ["Al", 0.1188, 0.4563, 0.6539], ["O", 0.2795, 0.2277, 0.2712], ["O", 0.4437, 0.955, 0.9547], ["O", 0.4306, 0.9904, 0.2866], ["O", 0.8983, 0.2083, 0.1364], ["O", 0.6757, 0.3216, 0.1395], ["O", 0.6082, 0.3062, 0.5767], ["O", 0.5698, 0.858, 0.1267], ["Ga", 0.4262, 0.1532, 0.2549], ["O", 0.0153, 0.2125, 0.3883], ["Al", 0.9674, 0.7053, 0.4469], ["Al", 0.0416, 0.1098, 0.8207], ["Al", 0.1069, 0.6957, 0.2131], ["Ga", 0.2582, 0.4522, 0.4341], ["O", 0.7695, 0.2113, 0.3356], ["O", 0.1186, 0.7004, 0.8345], ["O", 0.6287, 0.122, 0.748], ["Al", 0.3692, 0.8677, 0.6289], ["Ga", 0.392, 0.2391, 0.983], ["O", 0.2509, 0.7406, 0.269], ["Al", 0.205, 0.7141, 0.4315], ["O", 0.7593, 0.4726, 0.6273], ["O", 0.4041, 0.3741, 0.0872], ["Al", 0.9034, 0.8761, 0.2626], ["O", 0.2892, 0.4766, 0.2757], ["O", 0.2191, 0.9147, 0.6644], ["O", 0.1808, 0.996, 0.3558], ["Al", 0.6281, 0.4637, 0.5372], ["Ga", 0.0235, 0.5049, 0.1012], ["O", 0.7303, 0.6843, 0.0134], ["Al", 0.5807, 0.7065, 0.0966], ["O", 0.458, 0.1374, 0.0973], ["O", 0.1391, 0.3749, 0.5313], ["Ga", 0.7017, 0.1784, 0.6033], ["O", 0.7178, 0.8881, 0.9007], ["O", 0.2252, 0.2739, 0.0188], ["Ga", 0.7424, 0.1793, 0.1037], ["O", 0.9593, 0.6401, 0.1605], ["Ga", 0.4426, 0.967, 0.1148], ["O", 0.0916, 0.4729, 0.9288], ["O", 0.3021, 0.8313, 0.4809], ["O", 0.3275, 0.1258, 0.8756], ["Al", 0.014, 0.6842, 0.7124], ["O", 0.4555, 0.6126, 0.1329], ["O", 0.6716, 0.0558, 0.1922], ["Ga", 0.4537, 0.1019, 0.7651], ["Al", 0.1536, 0.9657, 0.2108], ["O", 0.0778, 0.6296, 0.3643], ["O", 0.6351, 0.6338, 0.5185], ["O", 0.4883, 0.7378, 0.3374], ["Ga", 0.374, 0.6293, 0.2806], ["O", 0.4569, 0.3123, 0.848], ["O", 0.0364, 0.2241, 0.9196], ["O", 0.7485, 0.9236, 0.6541], ["O", 0.5273, 0.7357, 0.9346], ["O", 0.1091, 0.192, 0.6957], ["Ga", 0.0591, 0.2272, 0.0837]]}, "run_times": ["r²SCAN and HSE06 on the channel's crystal in our DFT code (8 atoms): 46 s on 16 vCPUs (Intel Xeon).", "melt, quench and vibrations of the glass with PET-MAD, 6 runs (125 atoms): 2,563 to 3,198 s each on 4 vCPUs (AMD EPYC).", "r²SCAN relaxation of the glass in our DFT code, 6 runs (125 atoms): 83 to 258 s each on 16 vCPUs (AMD EPYC).", "levels of the glass in our DFT code, once with HSE06 and twice with dielectric-dependent PBE0, 6 runs (125 atoms): 264 to 330 s each on 16 vCPUs (AMD EPYC).", "melt and quench of the insulator on the channel with PET-MAD, 10 runs (255 atoms): 643 to 1,716 s each on 16 vCPUs (AMD EPYC, Intel Xeon).", "r²SCAN relaxation of the stack in our DFT code, 10 runs (255 atoms): 198 to 668 s each on 16 vCPUs (AMD EPYC, Intel Xeon)."]}